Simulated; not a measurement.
{"formula": "CsBC3BrF9", "space_group": "P2_13", "property": "elastic stiffness", "method": {"name": "r²SCAN, from the stresses under strains of about 1% with the atoms relaxed, at 0 K", "program": "dft", "known_error": "In our tests of r²SCAN on semiconductors and insulators without moments, the bulk modulus was typically 6% from the measured one (167 crystals), and the shear modulus 4%, mostly too high (57)."}, "notes": ["The constants are the independent ones, in Voigt's notation.", "The first three moduli are a polycrystal's, as Hill's means of Reuss's and Voigt's bounds, and they give the sound speeds and the Debye temperature. The hydrostatic bulk modulus is a single crystal's, in the limit of zero pressure. The minimum conductivity is Cahill's estimate of what vibrations alone would carry in the same solid fully disordered, at high temperature, and isn't the crystal's.", "An elastically stable crystal can still have unstable vibrations.", "The remaining notes are on the crystal's structure and ground state.", "The gap of a halide in r²SCAN is typically 25 to 35% too narrow, by our tests."], "structure": {"cell": {"a": 9.842}, "sites": [["Cs", "4a", 0.048, 0.048, 0.048], ["B", "4a", 0.5096, 0.5096, 0.5096], ["C", "12b", 0.0129, 0.9278, 0.6433], ["Br", "4a", 0.6297, 0.6297, 0.6297], ["F", "12b", 0.0094, 0.7361, 0.9507], ["F", "12b", 0.051, 0.3054, 0.8472], ["F", "12b", 0.0933, 0.193, 0.3599]], "relaxed_in": "r²SCAN", "starting_structure": "a measured one from the Crystallography Open Database"}, "values": {"bulk_modulus_GPa": 8.4, "shear_modulus_GPa": 3.9, "young_modulus_GPa": 10.2, "poisson_ratio": 0.3, "elastically_stable": true, "elastic_constants_GPa": {"C11": 14.6, "C12": 5.3, "C44": 3.5}, "density_g_per_cm3": 3.0, "hydrostatic_bulk_modulus_GPa": 8.4, "bulk_modulus_bounds_GPa": [8.4, 8.4], "shear_modulus_bounds_GPa": [3.9, 4.0], "universal_anisotropy_index": 0.12, "bulk_over_shear_modulus": 2.14, "young_moduli_along_x_y_z_GPa": [11.8, 11.8, 11.8], "linear_compressibilities_along_x_y_z_per_TPa": [39.7, 39.7, 39.7], "longitudinal_sound_speed_km_per_s": 2.13, "transverse_sound_speed_km_per_s": 1.14, "mean_sound_speed_km_per_s": 1.28, "debye_temperature_K": 151, "minimum_lattice_thermal_conductivity_W_per_m_K": 0.39}, "ground_state": {"method": "r²SCAN", "program": "dft", "energy_above_hull_meV_per_atom": 368, "magnetic_order": "none"}, "run_times": {"this_property": ["r²SCAN relaxation in a fixed cell for the elastic constants, 3 runs (60 atoms, 3×3×3 k-mesh): from 33 s (5 steps) to 87 s (6 steps) on 16 vCPUs (AMD EPYC), summing to 3.5 min."]}}